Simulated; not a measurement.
{"formula": "CaIn2P2", "space_group": "P6_3/mmc", "property": "point defect", "of": {"defect": "In vacancy"}, "method": {"name": "HSE06 supercell at one k-point, with the atoms held where r²SCAN left them after a search in PBEsol, and corrected for its size", "program": "VASP 6.6.1, with our DFT code for the band gap and the permittivities, and pydefect 0.10.1 for the correction", "known_error": "This sort of defect wasn't checked systematically, but donors' levels deeper than 0.1 eV were 0.3 eV from measured ones on average, and anion vacancies' 0.5 eV."}, "notes": ["Charges from +3 to −3 were calculated, in a supercell of 70 atoms whose images lie 10.7 Å apart. There, at one mean-value k-point, away from Γ, VASP relaxed 26 defect structures with PBEsol, and then, with r²SCAN, the best at each charge that the defect held. A relaxation stops, often at its first step in the second functional, once it is predicted to gain under 4 meV more in the first or 8 meV in the second, and that gain is counted. One that runs out of steps may have up to 50 meV left. The size correction (after Kumagai and Oba) uses a static permittivity of 15.9 to 19.5 by axis."], "caution": "Some of these results are doubtful; see the notes after them.", "structure": {"cell": {"a": 4.048, "c": 17.479}, "sites": [["Ca", "2a", 0, 0, 0], ["In", "4f", "1/3", "2/3", 0.1701], ["P", "4f", "1/3", "2/3", 0.6027]], "relaxed_in": "r²SCAN", "starting_structure": "a measured one from the Crystallography Open Database"}, "values": {"host_band_gap_eV": 1.12, "stable_charges": null, "transition_levels": [{"charges": "0/-1", "above_valence_band_eV": null, "below_conduction_band_eV": null}, {"charges": "-1/-3", "above_valence_band_eV": null, "below_conduction_band_eV": null}]}, "ground_state": {"method": "r²SCAN", "program": "our DFT code", "energy_above_hull_meV_per_atom": 0, "magnetic_order": "none"}, "notes_on_the_results": {"notes": ["VASP then ran HSE06 on four of the defect's structures and on the perfect cell, with the atoms held. Those are the states that were stable in r²SCAN or might become so, and the hybrid hasn't tested any other charge. The valence-band top is the perfect cell's highest level, moved by r²SCAN's step from its k-point to the true top, and the gap of 1.1 eV is HSE06's by our DFT code.", "As the Fermi level rises through the gap, the defect's charge seems to go from 0 to −1, then −3. (0/−1) is shallow: no deeper state of its hole was found, and a hydrogen-like model with a calculated band mass of 0.22 free-electron masses binds it by roughly 0.01 eV. (−1/−3) isn't settled: at a charge of −2, its hole might trap itself in so polar a crystal, and no distortion that would trap it was calculated. Whatever that state's energy, the charges −1 and −3 cross 0.24 eV above the valence-band top and 0.87 eV below the conduction-band bottom. The charge of −1 may not be stable at all, since the state at a charge of −2 may lie lower. No positive state was found to be stable in the gap (though the crossing (+1/−1) lies only 0.15 eV inside the valence band).", "Counting from the valence-band top, the study from r²SCAN's energies, in the same gap, has (0/−1) shallow, about 0.01 eV from the valence-band top by a hydrogen-like model; (−1/−3) unsettled at 0.19 eV. Not all of that study's levels are settled.", "At a charge of −1, its 3 nearest P (at first 2.62 Å away) move by under 0.05 Å on average, and its nearest In (at first 2.79 Å away) moves about 0.25 Å outwards. At a charge of −3, its 3 nearest P (at first 2.62 Å away) move about 0.05 Å outwards, and its nearest In (at first 2.79 Å away) moves about 0.6 Å inwards.", "In HSE06 some of the charge is in a band at a charge of 0, so that state is left out.", "These further numbers aren't settled. A state at a charge of 0 isn't counted, since some of the charge is in a band. If it is counted, then by HSE06's own states, at +1, 0, −1 and −3, (0/−1) lies 0.45 eV inside the valence band. The energy of so spread a hole depends on the cell. At its one k-point, the perfect crystal's highest filled level lies 0.76 eV below the valence-band top, and the hole gains up to 0.08 eV by exchange with itself.", "The study in r²SCAN has these doubts, which the hybrid hasn't tested. Two or more of the vacancy's holes can bond the anions around it in many ways, and the search began from few of those. In our tests on cations' vacancies a wider one lowered some states by over 1 eV, and changed the stable charges of 25 of 38, mostly by adding a positive one low in the gap. So at the charges that hold that many holes the energy may be too high, and a stable charge or a level may be missing or wrong.", "The remaining notes are on the crystal's structure and ground state.", "At its size, the gap in r²SCAN is typically 20 to 40% too narrow, by our tests, and can be under half the real one."]}, "run_times": {"this_property": ["Our DFT code, r²SCAN single point (10 atoms, 72 k-points): 11 s on 4 vCPUs (Intel Xeon Platinum 8488C).", "Our DFT code, HSE06 single point with band energies (10 atoms, 98 k-points, bands at 3 k-points): 84 s on 16 vCPUs (AMD EPYC).", "Our DFT code, r²SCAN single point with band energies (10 atoms, 98 k-points, bands at 4 k-points): 9 s on 4 vCPUs (AMD EPYC).", "Our DFT code, r²SCAN DFPT Γ-point phonons, permittivity and Born charges with their ground state (10 atoms, 128 k-points, further k-points of its own for the field's response): 95 s on 16 vCPUs (Intel Xeon).", "pydefect, finite-size charge corrections, 44 runs: 2 to 5 s each on 4 vCPUs, summing to 1.9 min.", "Its runs, timed or not, include those on the perfect crystal, and the semilocal search for the defect's structures."]}}